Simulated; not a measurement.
{"formula": "Sr2Mg4Ga3Al", "space_group": "P-4m2", "property": "relaxed structure and formation energy", "method": {"name": "r²SCAN", "program": "dft", "known_error": "On alloys and other crystals with few anions or none in our tests, it missed measured formation enthalpies by 0.05 eV per atom and volumes by 1.5% on average. Its competing phases and elements may have used any of our builds. Put on one zero, their energies agreed within 0.13 meV per atom in nine of ten, but about one magnetic run in fifty ended in another state."}, "notes": ["A learned potential took the relaxation's first steps, and DFT finished it. No distortion of lower symmetry was looked for, except any that an order of spins or orbitals brings, so the crystal may be unstable against one.", "The hull is built from a list of measured and predicted phases of these elements, in the same method. Most of those were relaxed by a learned potential and then loosely by DFT, which in a few left the potential's cell as it was.", "The states at the Fermi level are averaged over about 0.1 eV.", "A label such as Mg1 counts that element's sites, in the structure's order.", "Our list of phases has no other structure of this formula, so none was compared."], "values": {"formation_energy_eV_per_atom": -0.255, "energy_above_hull_meV_per_atom": 84, "cohesive_energy_eV_per_atom": 2.51, "band_gap_eV": 0.0, "states_at_fermi_level_per_eV_per_atom": 0.48, "unenhanced_sommerfeld_coefficient_mJ_per_K2_per_mol_of_atoms": 1.14, "density_g_per_cm3": 3.45, "volume_Å3_per_atom": 24.47, "magnetic_order": "none", "dimensions_of_bonding": 3, "is_polar": false, "nearest_neighbours_Å": {"Mg–Ga": 2.7, "Mg–Al": 2.8, "Sr–Ga": 3.47}, "neighbours": {"Sr": "6 Ga (4 at 3.47 and 2 at 3.76 Å), 8 Mg (4 at 3.48 and 4 at 3.73 Å) and 2 Al at 3.76 Å", "Mg1 and Mg2": "4 Ga at 2.79 Å, 4 Mg at 3.20 Å and 4 Sr at 3.73 Å [distorted cuboctahedron]", "Mg3": "3 Ga (1 at 2.70 and 2 at 2.80 Å), 2 Al at 2.80 Å and 4 Sr at 3.48 Å", "Ga1": "4 Mg at 2.80 Å, 4 Al at 3.20 Å and 4 Sr at 3.76 Å [distorted cuboctahedron]", "Ga2": "5 Mg (1 at 2.70 and 4 at 2.79 Å) and 4 Sr at 3.47 Å", "Al": "4 Mg at 2.80 Å, 4 Ga at 3.20 Å and 4 Sr at 3.76 Å [distorted cuboctahedron]"}, "lowest_mixture_of_other_formulas": [{"formula": "SrMg2Ga2", "space_group": "I4/mmm", "share_of_atoms": 0.596, "formation_energy_eV_per_atom": -0.39, "structure_is_from": "OQMD"}, {"formula": "SrMgGa2Al", "space_group": "I-4m2", "share_of_atoms": 0.154, "formation_energy_eV_per_atom": -0.439, "structure_is_from": "OQMD"}, {"formula": "Sr2Mg17", "space_group": "P6_3/mmc", "share_of_atoms": 0.146, "formation_energy_eV_per_atom": -0.053, "structure_is_from": "the Materials Project"}, {"formula": "SrAl2", "space_group": "Imma", "share_of_atoms": 0.104, "formation_energy_eV_per_atom": -0.3, "structure_is_from": "the Materials Project"}], "energy_above_that_mixture_meV_per_atom": 84}, "structure": {"cell": {"a": 4.528, "c": 11.936}, "sites": [["Sr", "2g", 0, 0.5, 0.2483], ["Mg", "1a", 0, 0, 0], ["Mg", "1b", 0.5, 0.5, 0], ["Mg", "2g", 0, 0.5, 0.6375], ["Ga", "1c", 0.5, 0.5, 0.5], ["Ga", "2g", 0, 0.5, 0.8634], ["Al", "1d", 0, 0, 0.5]], "relaxed_in": "r²SCAN", "before_relaxation": {"source": "a calculated one from the Alexandria database", "space_group": "P-4m2", "cell": {"a": 4.599, "c": 11.807}, "sites": [["Sr", "2g", 0, 0.5, 0.25], ["Mg", "1a", 0, 0, 0], ["Mg", "1b", 0.5, 0.5, 0], ["Mg", "2g", 0, 0.5, 0.6357], ["Ga", "1c", 0.5, 0.5, 0.5], ["Ga", "2g", 0, 0.5, 0.8644], ["Al", "1d", 0, 0, 0.5]]}}, "notes_on_the_results": {"notes": ["The formation energy is relative to fcc Sr (ferromagnetic in r²SCAN, unlike the real metal; the moments lower that metal by about 8 meV per Sr atom), hcp Mg, α-Ga and fcc Al.", "No lower state came from starting with parallel or opposed spins."]}, "run_times": {"relaxation_and_ground_state": ["The learned potential PET-MAD, first guess at the structure, which DFT may not use (10 atoms): 15 s on 4 vCPUs (Intel Xeon).", "r²SCAN single point, 8 runs: from 6 s (10 atoms, 128 k-points, light settings) to 36 s (20 atoms, 64 k-points, spin-polarised, light settings) on 4 vCPUs, summing to 2.6 min.", "r²SCAN single point, 2 runs (20 atoms, 64 k-points, spin-polarised, light settings): 13 to 14 s each on 16 vCPUs (AMD EPYC).", "r²SCAN relaxation (10 atoms, 144 k-points, 5 steps): 15 s on 4 vCPUs (AMD EPYC).", "r²SCAN relaxation (10 atoms, 384 k-points, 5 steps): 10 s on 16 vCPUs (AMD EPYC).", "r²SCAN single point with band energies (10 atoms, 196 k-points, bands at 93 k-points): 11 s on 16 vCPUs (AMD EPYC).", "Together these used 25 vCPU-minutes."]}}